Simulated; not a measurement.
{"formula": "BaMg2Ga2", "space_group": "I4/mmm", "property": "orbital make-up of the electronic states", "method": {"name": "r²SCAN, with Löwdin's projections of the states", "program": "our DFT code", "known_error": "In our tests on 61 crystals, our DFT code and VASP agreed within 0.05 eV on a centre and 1 point on a share nine times in ten, but another choice of orbitals often changes a share by 10 to 60% of itself, and typically moves a centre by 0.1 eV, or by 0.3 for an early metal's d and 0.7 for a metal's p."}, "notes": ["Our DFT code projects the states on free atoms' orbitals, made orthogonal by Löwdin's method, and our own script averages over energy, so counts and shares are approximate.", "A shell's centre is the mean energy of the middle 80% of its filled states, over all its element's atoms, and its marks are the means around their 10% and 90% points. Its count includes its share of the bonds, so a formally empty shell has one too.", "Energies are from the Fermi level, and states are counted down to −17 eV. A shell may have gaps between its marks, so its centre is a mean and needn't be a level. Weight in a distant band can pull a mark far out, and the centre too.", "Densities of states are of both spins, and are converged to about 5%, except beside narrow peaks and in dips. Those at the Fermi level are averaged over about 0.1 eV, so beside a steep edge they take in its tail.", "The rest of the states lies in shells that aren't named, such as most elements' outer s, or in no orbital, as between the atoms. Most metals' empty p shells aren't projected on, so their neighbours' counts and shares take in part of that weight.", "The empty d shell of Ba is projected on for the shares, and not for the counts.", "The d shell of Ba is wide enough to take in part of the neighbours' states, so its weight at the Fermi level can be too high.", "These states are calculated without spin–orbit coupling, which would split Ba 5p."], "values": {"filled_shells": {"Ba 5p": {"electrons_per_atom": 6.0, "centre_eV": -13.48, "lower_mark_eV": -13.6, "upper_mark_eV": -13.0}, "Ga 4s": {"electrons_per_atom": 1.5, "centre_eV": -6.02, "lower_mark_eV": -7.4, "upper_mark_eV": -2.5}, "Ga 4p": {"electrons_per_atom": 3.2, "centre_eV": -1.58, "lower_mark_eV": -4.8, "upper_mark_eV": -0.3}}, "states_at_the_fermi_level_per_eV_per_atom": 0.43, "mean_states_per_eV_per_atom_in_ranges_from_the_fermi_level": {"−1.5 to 0 eV": 0.61, "−0.3 to 0 eV": 0.52, "0 to 0.3 eV": 0.42, "0 to 1.5 eV": 0.36}, "shares_at_the_fermi_level_percent": {"Ga 4p": 62, "Ba 5d": 24, "Ga 4s": 3, "the rest": 11}, "states_at_the_fermi_level_per_eV_per_atom_of_its_element": {"Ba 5d": 0.52, "Ga 4s": 0.035, "Ga 4p": 0.68}}, "structure": {"cell": {"a": 4.722, "c": 11.565}, "sites": [["Ba", "2a", 0, 0, 0], ["Mg", "4d", 0, 0.5, 0.25], ["Ga", "4e", 0, 0, 0.3894]], "relaxed_in": "r²SCAN", "starting_structure": "a calculated one from the Open Quantum Materials Database"}, "ground_state": {"method": "r²SCAN", "program": "our DFT code", "energy_above_hull_meV_per_atom": 0, "magnetic_order": "none"}, "notes_on_the_results": {"notes": ["Within 1.5 eV of the Fermi level the density of states, per eV and atom and averaged over about 0.1 eV, is highest (0.94) at −0.60 eV. It stays above half of that from −1.13 to −0.08 eV. Within 1.5 eV of the Fermi level it is lowest (0.21) at +0.90 eV."]}, "run_times": {"this_property": ["Our DFT code, r²SCAN single point with density of states, 2 runs (5 atoms, 8×8×8 k-mesh, 15×15×15 k-mesh for the density of states): 27 to 30 s each on 4 vCPUs (AMD EPYC).", "Of these, the runs added for the analysis of the shells (methods run: r²SCAN) used 1.8 vCPU-minutes.", "Of these, the runs added for the analysis of the Fermi level (methods run: r²SCAN) used 2.0 vCPU-minutes.", "A calculation may also rest on runs that weren't added for it."]}}